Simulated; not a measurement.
{"formula": "Ca2Al2O5", "space_group": "Fmmm", "property": "point defect", "of": {"defect": "interstitial Al"}, "method": {"name": "HSE06 supercell at one k-point, with the atoms held where r²SCAN left them after a search in PBEsol, and corrected for its size", "program": "VASP 6.6.1, with our DFT code for the band gap and the permittivities, and pydefect 0.10.1 for the correction"}, "notes": ["Charges from +3 to +1 were calculated, in a supercell of 90 atoms whose images lie 11.0 Å apart. There, at one mean-value k-point, away from Γ, VASP relaxed nine defect structures with PBEsol, and then, with r²SCAN, the best at each charge that the defect held. A relaxation stops, often at its first step in the second functional, once it is predicted to gain under 4 meV more in the first or 8 meV in the second, and that gain is counted. One that runs out of steps may have up to 50 meV left. The size correction (after Kumagai and Oba) uses a static permittivity of 9.8 to 11.7 by axis.", "Only its likeliest places were calculated, so a lower one may have been missed. Only the nearest neighbours are listed, so longer bonds may be left out.", "The remaining notes are on the crystal's structure and ground state.", "The crystal lies 28 meV per atom above another structure of this formula, a measured one (COD 9002389) in space group Ima2.", "The gap in r²SCAN is typically 20 to 30% too narrow, by our tests."], "caution": "Some of these results are doubtful; see the notes after them.", "structure": {"cell": {"a": 7.439, "b": 7.616, "c": 14.447}, "sites": [["Ca", "16m", 0, 0.227, 0.1437], ["Al", "8d", 0.25, 0, 0.25], ["Al", "8g", 0.3232, 0, 0], ["O", "8f", 0.25, 0.25, 0.25], ["O", "8h", 0, 0.3356, 0], ["O", "8i", 0, 0, 0.2619], ["O", "16n", 0.2185, 0, 0.1082]], "relaxed_in": "r²SCAN", "starting_structure": "a calculated one from the Alexandria database"}, "values": {"host_band_gap_eV": 5.16, "stable_charges": null, "transition_levels": [{"charges": "+3/+1", "above_valence_band_eV": null, "below_conduction_band_eV": null}, {"charges": "+1/0", "above_valence_band_eV": null, "below_conduction_band_eV": null}]}, "ground_state": {"method": "r²SCAN", "program": "our DFT code", "energy_above_hull_meV_per_atom": 28, "magnetic_order": "none"}, "notes_on_the_results": {"notes": ["VASP then ran HSE06 on two of the defect's structures and on the perfect cell, with the atoms held. Those are the states that were stable in r²SCAN or might become so, and the hybrid hasn't tested any other charge. The valence-band top is the perfect cell's highest level, moved by r²SCAN's step from its k-point to the true top, and the gap of 5.2 eV is HSE06's by our DFT code.", "The study in r²SCAN has these doubts. No charge more negative than +1 was calculated. The defect may rearrange again to take more carriers, so which of those are stable isn't known. The hybrid ran only on its structures, so a level beside a charge of 0 isn't settled here either.", "As the Fermi level rises through the gap, the defect's charge seems to go from +3 to +1, then 0. (+3/+1) isn't settled: at a charge of +2, the search for a trapped electron found only one that has at most a quarter of its orbital on any one atom, and whose depth this method can't give. Whatever that state's energy, the charges +3 and +1 cross 4.40 eV above the valence-band top and 0.76 eV below the conduction-band bottom. The charge of +1 may not be stable at all, since the state at a charge of +2 may lie lower. (+1/0) isn't settled: at a charge of 0, its electron might trap itself in so polar a crystal, and no distortion that would trap it was calculated. It isn't known whether the defect can turn negative.", "Counting from the valence-band top, the study from r²SCAN's energies, in the same gap, has (+3/+1) unsettled at 4.35 eV; (+1/0) not settled. Not all of that study's levels are settled.", "At a charge of +3, it has 5 O at 1.86 to 1.92 Å. At a charge of +1, it has 3 O at 1.78 to 1.84 Å, and one Al atom has moved 1.4 Å away from it.", "HSE06 often makes so wide a gap too narrow, by a few tenths of an eV or, in the widest, by over 2 eV, so levels may lie further from one edge or both than is given, and one just inside the true gap may be missed."], "on_the_method": {"known_error": "This sort of defect wasn't checked systematically, but donors' levels deeper than 0.1 eV were 0.3 eV from measured ones on average, and anion vacancies' 0.5 eV."}}, "run_times": {"this_property": ["Our DFT code, r²SCAN single point (18 atoms, 45 k-points): 8 s on 4 vCPUs (AMD EPYC).", "Our DFT code, HSE06 single point (18 atoms, 32 k-points): 25 s on 16 vCPUs (AMD EPYC).", "Our DFT code, r²SCAN single point with band energies (18 atoms, 96 k-points, bands at 4 k-points): 15 s on 4 vCPUs (AMD EPYC).", "Our DFT code, r²SCAN DFPT Γ-point phonons, permittivity and Born charges with their ground state (18 atoms, 45 k-points, further k-points of its own for the field's response): 24 s on 16 vCPUs (AMD EPYC).", "pydefect, finite-size charge corrections, 21 runs: 2 to 3 s each on 4 vCPUs, summing to 45 s.", "Its runs, timed or not, include those on the perfect crystal, and the semilocal search for the defect's structures."]}}